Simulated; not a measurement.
{"formula": "Ba12Rh2Au5", "space_group": "C2/m", "property": "orbital make-up of the electronic states", "method": {"name": "r²SCAN, with Löwdin's projections of the states", "program": "our DFT code", "known_error": "In our tests on 61 crystals, our DFT code and VASP agreed within 0.05 eV on a centre and 1 point on a share nine times in ten, but another choice of orbitals often changes a share by 10 to 60% of itself, and typically moves a centre by 0.1 eV, or by 0.3 for an early metal's d and 0.7 for a metal's p."}, "notes": ["Our DFT code projects the states on free atoms' orbitals, made orthogonal by Löwdin's method, and our own script averages over energy, so counts and shares are approximate.", "A shell's centre is the mean energy of the middle 80% of its filled states, over all its element's atoms, and its marks are the means around their 10% and 90% points. Its count includes its share of the bonds, so a formally empty shell has one too.", "Energies are from the Fermi level, and states are counted down to −12 eV, or −17 for Ba 5p. A shell may have gaps between its marks, so its centre is a mean and needn't be a level. Weight in a distant band can pull a mark far out, and the centre too.", "Densities of states are of both spins, and are converged to about 5%, except beside narrow peaks and in dips. Those at the Fermi level are averaged over about 0.1 eV, so beside a steep edge they take in its tail.", "The rest of the states lies in shells that aren't named, such as most elements' outer s, or in no orbital, as between the atoms. Most metals' empty p shells aren't projected on, so their neighbours' counts and shares take in part of that weight.", "The empty d shell of Ba is projected on for the shares, and not for the counts.", "The d shell of Ba is wide enough to take in part of the neighbours' states, so its weight at the Fermi level can be too high.", "These states are calculated without spin–orbit coupling, which would split Au 5d and Ba 5p."], "values": {"filled_shells": {"Ba 5p": {"electrons_per_atom": 6.0, "centre_eV": -14.31, "lower_mark_eV": -14.8, "upper_mark_eV": -14.0}, "Rh 4d": {"electrons_per_atom": 9.1, "centre_eV": -1.76, "lower_mark_eV": -2.0, "upper_mark_eV": -1.5}, "Au 5d": {"electrons_per_atom": 9.8, "centre_eV": -4.73, "lower_mark_eV": -5.0, "upper_mark_eV": -4.6}}, "states_at_the_fermi_level_per_eV_per_atom": 0.63, "mean_states_per_eV_per_atom_in_ranges_from_the_fermi_level": {"−1.5 to 0 eV": 0.59, "−0.3 to 0 eV": 0.56, "0 to 0.3 eV": 0.86, "0 to 1.5 eV": 1.13}, "shares_at_the_fermi_level_percent": {"Ba 5d": 70, "Rh 4d": 1, "Au 5d": 1, "the rest": 28}, "states_at_the_fermi_level_per_eV_per_atom_of_its_element": {"Ba 5d": 0.7, "Rh 4d": 0.077, "Au 5d": 0.022}}, "structure": {"cell": {"a": 17.024, "b": 8.948, "c": 11.383, "beta": 107.77}, "sites": [["Ba", "4i", 0.0476, 0, 0.8378], ["Ba", "4i", 0.4719, 0, 0.1691], ["Ba", "8j", 0.1357, 0.2454, 0.5248], ["Ba", "8j", 0.1775, 0.2564, 0.142], ["Rh", "4g", 0, 0.2494, 0], ["Au", "2c", 0, 0, 0.5], ["Au", "4i", 0.2634, 0, 0.0257], ["Au", "4i", 0.2976, 0, 0.6285]], "relaxed_in": "r²SCAN", "starting_structure": "a calculated one from the Alexandria database"}, "ground_state": {"method": "r²SCAN", "program": "our DFT code", "energy_above_hull_meV_per_atom": 47, "magnetic_order": "none"}, "notes_on_the_results": {"notes": ["Within 1.5 eV of the Fermi level the density of states, per eV and atom and averaged over about 0.1 eV, is highest (1.63) at the upper end of that range. Within 1.5 eV of the Fermi level it is lowest (0.41) at −1.25 eV."]}, "run_times": {"this_property": ["Our DFT code, r²SCAN single point with density of states, 2 runs (19 atoms, 100 k-points, 486-point k-mesh for the density of states): 4.0 to 4.4 min each on 16 vCPUs (Intel Xeon).", "Of these, the runs added for the analysis of the shells (methods run: r²SCAN) used 63 vCPU-minutes.", "Of these, the runs added for the analysis of the Fermi level (methods run: r²SCAN) used 70 vCPU-minutes.", "A calculation may also rest on runs that weren't added for it."]}}